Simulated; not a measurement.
{"formula": "C4H2O4N2", "space_group": "P2_1/c", "property": "Bader charges", "method": {"name": "r²SCAN+rVV10, with Bader's analysis of the density", "program": "our DFT code", "known_error": "In our tests on over 100 crystals, our DFT code's and VASP's mean charges of an element differed by 0.01 e in the median, and by about 0.3 e at most, in perchlorates, where our DFT code's match a calculation with all the electrons."}, "notes": ["A Bader charge is not an oxidation state: in a salt it's usually smaller, and in an alloy it also counts how the atoms share the space.", "Our own script averages the atoms' charges, and gives any maximum of the density on a bond between two like atoms of a non-metal or metalloid to those atoms.", "The remaining notes are on the crystal's structure and ground state.", "In a crystal of molecules, the gap in r²SCAN+rVV10 was typically 35 to 45% narrower than by G₀W₀ in our tests."], "structure": {"cell": {"a": 4.961, "b": 8.565, "c": 6.37, "beta": 123.19}, "sites": [["C", "4e", 0.1087, 0.1362, 0.437], ["C", "4e", 0.34, 0.0263, 0.6507], ["H", "4e", 0.3705, 0.6772, 0.3325], ["O", "4e", 0.2179, 0.2485, 0.3916], ["O", "4e", 0.3747, 0.555, 0.7268], ["N", "4e", 0.2113, 0.6021, 0.1926]], "relaxed_in": "r²SCAN+rVV10", "starting_structure": "a measured one from the Crystallography Open Database"}, "values": {"mean_charges_e": {"C": 1.58, "H": 0.53, "O": -1.18, "N": -1.33}, "mean_basin_volumes_Å3": {"C": 4.7, "H": 2.3, "O": 15.9, "N": 13.1}}, "ground_state": {"method": "r²SCAN+rVV10", "program": "our DFT code", "energy_above_hull_meV_per_atom": 145, "magnetic_order": "none"}, "notes_on_the_results": {"notes": ["The remaining notes are on the crystal's structure and ground state.", "Its volume ends 7% smaller than in the measured structure from which it began. The calculation leaves out thermal and zero-point expansion."]}, "run_times": {"this_property": ["Our DFT code, r²SCAN+rVV10 single point with Bader charges (24 atoms, 168 k-points): 7 s on 16 vCPUs (AMD EPYC)."]}}